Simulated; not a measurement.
{"formula": "TaMoO5", "space_group": "C2/c", "property": "magnetic ground state among collinear orders", "method": {"name": "r²SCAN+U (U = 2.7 eV on Mo)", "program": "dft", "known_error": "On oxides and halides with a U in our tests, it told rightly whether a magnet has a net moment or is an antiferromagnet in 158 of 184, missed measured ordered moments by 0.3 μB on average, and gave an order to 10 of 11 that really have none. Its competing phases and elements may have used one too. Put on one zero, their energies agreed within 0.13 meV per atom in nine of ten, but about one magnetic run in fifty ended in another state."}, "notes": ["The moments are spins alone, and a site's is that within a sphere whose radius is about 0.4 of its atom's shortest bond. That holds only a third to three quarters of a 4d or 5d ion's spin.", "A label such as O3 counts that element's sites, in the structure's order.", "The values with spin–orbit coupling rest on a further run, with no atom moved and the spins started along c. All the others leave it out.", "The gap in r²SCAN+U may be too narrow, but a U on Mo or W can also open a gap in a crystal that is really a metal.", "A U can give moments to a compound with one d electron that really has none, as it does the metal SrVO₃, and VO₂, whose ions really pair."], "caution": "Some of these results are doubtful; see the notes after them.", "values": {"magnetic_order": "ferromagnetic", "kind_of_order_is_decided_in_this_method": false, "net_moment_μB_per_formula_unit": 1.0, "magnetisation_T": 0.14, "site_moments_μB": {"Mo": 0.54, "O3": -0.05}, "with_spin_orbit": {"sizes_of_spin_moments_μB": {"Mo": 0.54}, "net_spin_moment_μB_per_formula_unit": 1.0}, "without_it_on_the_same_k_points": {"sizes_of_spin_moments_μB": {"Mo": 0.54}, "net_spin_moment_μB_per_formula_unit": 1.0}, "list_of_orders": [{"order": "parallel spins", "energy_meV_per_magnetic_atom": 0}, {"order": "spins opposed in none of the Mo–Mo pairs at 3.57 Å, half at 5.24 Å and all at 6.23 Å", "energy_meV_per_magnetic_atom": 0.1}, {"order": "spins opposed in half of the Mo–Mo pairs at 3.57 Å, 1/4 at 5.24 Å and none at 6.23 Å", "energy_meV_per_magnetic_atom": 0.3}, {"order": "spins opposed in half of the Mo–Mo pairs at 3.57 Å, 3/4 at 5.24 Å and none at 6.23 Å", "energy_meV_per_magnetic_atom": 0.4}, {"order": "spins opposed in all of the Mo–Mo pairs at 3.57 Å, half at 5.24 Å and none at 6.23 Å", "energy_meV_per_magnetic_atom": 1.2}]}, "structure": {"cell": {"a": 8.416, "b": 6.228, "c": 7.149, "beta": 115.06}, "sites": [["Ta", "4e", 0, 0.4705, 0.25], ["Mo", "4a", 0, 0, 0], ["O", "4e", 0, 0.1411, 0.25], ["O", "8f", 0.0171, 0.3168, 0.9534], ["O", "8f", 0.2424, 0.0309, 0.6309]], "relaxed_in": "r²SCAN+U (U = 2.7 eV on Mo)", "starting_structure": "a calculated one from the Alexandria database"}, "ground_state": {"method": "r²SCAN+U", "program": "dft", "energy_above_hull_meV_per_atom": 58}, "notes_on_the_results": {"notes": ["By their coarse meshes of k-points, the list's energies can be several meV off.", "The magnetic order is undecided, since the lowest states are too close to rank with confidence. One of them has opposed spins and no net moment, and the values are for another.", "No state is clearly lower than this one, of those found from nine collinear starts. The list's distances and energies, per Mo, are from rougher runs with fewer k-points, on the structure relaxed from parallel spins. With the two compared states relaxed and with the full k-points, the best other state lies 0.3 meV per Mo lower. That is so slight that parallel spins are shown by convention. The gap depends on the order: in r²SCAN+U and on the same k-points, another state, with opposed spins and no net moment, has a gap that is 0.33 eV wider. In the rougher runs, an opposed order at +0.1 meV per Mo has a gap in r²SCAN+U that is 0.44 eV wider than parallel spins'. The list leaves out further states, from +0.8 up.", "The electrons with a U may settle in several states, and this is the lowest that a search found in this cell."]}}